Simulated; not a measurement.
{"title": "Pt dissolved in WSi₂", "series": ["Guests in WSi₂, between the sites", "Guests in WSi₂, on the Si site", "Guests in WSi₂, on the W site", "Pt in silicides, between the sites", "Pt in silicides, on a metal's site", "Pt in silicides, on a non-metal's site"], "method": "Plane-wave PAW DFT in our DFT code, in a neutral periodic cell of the ideal crystal, of fixed size, at 0 K, with no zero-point energy or spin–orbit coupling. The learned potential PET-OMat-S 1.0 proposed starting structures, and gives none of the values. r²SCAN relaxed them with quicker settings: a 2×2×2 k-mesh, a smearing of 0.2 eV, coarser grids, larger cores for a host's late metals, and plane waves that fade out around 390 eV. r²SCAN's energies are single points at those structures, on a 5×5×5 mesh (interpolated from a coarser one) with that cutoff at 570 eV and a search for lower electronic and magnetic states, and are extrapolated from a smearing of 0.1 eV to none. PBEsol, RPBE and optB86b-vdW gave single points on the coarse mesh, with spin only where r²SCAN has moments and with those structures stretched to each one's own lattice, and take r²SCAN's correction for the mesh.", "definitions": "A solution energy is that of putting one guest atom in the crystal, and is positive where that costs energy. The guest comes from face-centred cubic Pt. A removed host atom goes to a reservoir at either of two limits. Each is where the host meets that pure element (body-centred cubic W; diamond-cubic Si) or, if that comes first, where the other element's vacancies cost nothing. Each method has its own limits, which are named as in r²SCAN. These are outer bounds, which ignore antisites, the host's other compounds and any that the guest would form. A relaxation volume is by how much the defect would swell the crystal at a fixed shape (which the bulk modulus also assumes), from the cell's pressure. The strain energy is roughly what that swelling would take off the solution energy, and hasn't been taken off. A route's highest saddle includes the making of any vacancy, and so is its activation energy in equilibrium, along its easiest direction. Routes and sites that aren't listed aren't compared, and may be lower.", "known_errors": "These solution energies haven't been checked against measurements. Interstitials' barriers in compounds haven't been checked against measurements. In compounds, activation energies were on average 51% off the measured ones, and 9 of 10 were too high. That misses our mark for the values. In tests, a final mesh 1.6 times as dense moved 9 solution energies by 0.03 eV on average (0.9% of their size, and 0.06 eV at most). Cells of twice the size moved 15 solution energies by 0.05 eV on average (1.4% of their size, and 0.19 eV at most). VASP in our DFT code's place moved 9 solution energies by 0.01 eV on average (0.3% of their size, and 0.03 eV at most).", "doubts": ["Some of these results are doubtful; see the notes after them."], "host": {"name": "WSi₂", "structure": "tetragonal MoSi₂ type", "space_group": "I4/mmm (139)", "r²SCAN lattice constants, Å": [3.212, 3.212, 7.804], "r²SCAN bulk modulus, GPa": 234, "supercell": "192 sites, at least 15.03 Å from their images", "formation energy, eV per atom": {"r²SCAN": -0.31, "PBEsol": -0.45, "RPBE": -0.3, "optB86b-vdW": -0.31}, "r²SCAN mean Bader charges, e": {"W": 0.1, "Si": -0.05}, "r²SCAN chemical potentials, in eV from the pure elements'": {"W-rich": {"W": 0.0, "Si": -0.47}, "Si-rich": {"W": -0.93, "Si": 0.0}}}, "sites": {"on the W site": {"solution energy, eV": {"against pure W": {"r²SCAN": 2.08, "PBEsol": 1.91, "RPBE": 1.81, "optB86b-vdW": 1.85}, "W-rich": {"r²SCAN": 2.08, "PBEsol": 1.91, "RPBE": 1.81, "optB86b-vdW": 1.85}, "Si-rich": {"r²SCAN": 1.15, "PBEsol": 0.57, "RPBE": 0.9, "optB86b-vdW": 0.93}}, "agreement": "r²SCAN, PBEsol, RPBE and optB86b-vdW put its value against pure W from 1.81 to 2.08 eV, a spread of 13% of r²SCAN's value.", "in r²SCAN": {"guest's nearest atoms' distances, Å": {"Si": [2.65, 2.65, 2.65, 2.65, 2.66, 2.66, 2.66, 2.66, 2.66, 2.66], "W": [3.22, 3.23, 3.24, 3.25]}, "guest's Bader charge, e": -1.15, "guest's Bader volume, Å³": 18.7, "guest's moment, μB": 0.0, "relaxation volume, Å³": 2.7, "those distances in the perfect crystal, Å": {"Si": [2.61, 2.61, 2.61, 2.61, 2.61, 2.61, 2.61, 2.61, 2.61, 2.61], "W": [3.21, 3.21, 3.21, 3.21]}, "guest's distance from the site, Å": 0.01, "largest move of a host atom, Å": 0.05, "strain energy of the fixed cell, eV": 0.0, "atoms around the guest (x y z from it, Å)": "Si -1.64 -1.63 -1.29; Si -1.64 -1.63 1.29; Si 1.65 -1.63 1.29; Si 1.65 -1.63 -1.29; Si -1.64 1.65 1.29; Si -1.64 1.65 -1.29; Si 1.64 1.65 1.29; Si 1.64 1.65 -1.29; Si 0.00 0.01 -2.66; Si 0.00 0.01 2.66; W 0.00 -3.22 0.00; W -3.23 0.01 0.00; W 3.24 0.01 0.00; W 0.00 3.25 0.00"}}, "on the Si site": {"solution energy, eV": {"against pure Si": {"r²SCAN": 1.99, "PBEsol": 1.96, "RPBE": 1.68, "optB86b-vdW": 1.75}, "W-rich": {"r²SCAN": 1.52, "PBEsol": 1.29, "RPBE": 1.22, "optB86b-vdW": 1.29}, "Si-rich": {"r²SCAN": 1.99, "PBEsol": 1.96, "RPBE": 1.68, "optB86b-vdW": 1.75}}, "agreement": "r²SCAN, PBEsol, RPBE and optB86b-vdW put its value against pure Si from 1.68 to 1.99 eV, a spread of 16% of r²SCAN's value.", "in r²SCAN": {"guest's nearest atoms' distances, Å": {"Si": [2.5, 2.5, 2.5, 2.5, 2.56, 3.19, 3.19, 3.19, 3.19], "W": [2.69, 2.76, 2.76, 2.76, 2.76]}, "guest's Bader charge, e": -1.36, "guest's Bader volume, Å³": 17.4, "guest's moment, μB": 0.0, "relaxation volume, Å³": 6.5, "those distances in the perfect crystal, Å": {"Si": [2.58, 2.63, 2.63, 2.63, 2.63, 3.21, 3.21, 3.21, 3.21], "W": [2.61, 2.61, 2.61, 2.61, 2.61]}, "guest's distance from the site, Å": 0.08, "largest move of a host atom, Å": 0.16, "strain energy of the fixed cell, eV": 0.01, "atoms around the guest (x y z from it, Å)": "Si -1.54 -1.54 -1.22; Si -1.54 1.54 -1.22; Si 1.55 1.54 -1.22; Si 1.55 -1.54 -1.22; Si 0.00 0.00 2.56; W 0.00 0.00 -2.69; W -1.67 -1.67 1.41; W -1.67 1.67 1.41; W 1.68 1.67 1.41; W 1.68 -1.67 1.41; Si -3.19 0.00 0.09; Si 0.00 3.19 0.09; Si 0.00 -3.19 0.09; Si 3.19 0.00 0.09"}}, "added, as an interstitial": {"solution energy, eV": {"r²SCAN": 4.22, "PBEsol": 4.18, "RPBE": 3.88, "optB86b-vdW": 3.89}, "agreement": "r²SCAN, PBEsol, RPBE and optB86b-vdW put it from 3.88 to 4.22 eV, a spread of 8% of r²SCAN's value.", "in r²SCAN": {"form": "The guest lies off the sites, 1.74 Å from the nearest.", "guest's nearest atoms' distances, Å": {"Si": [2.19, 2.19, 2.19, 2.19], "W": [2.67, 2.67, 2.67, 2.67]}, "guest's Bader charge, e": -3.07, "guest's Bader volume, Å³": 21.0, "guest's moment, μB": 0.0, "relaxation volume, Å³": 27.9, "atoms around the guest (x y z from it, Å)": "Si 0.00 -2.08 -0.68; Si 2.08 0.00 0.68; Si 0.00 2.08 -0.68; Si -2.08 0.00 0.67; W 1.73 0.00 -2.04; W -1.73 0.00 -2.04; W 0.00 -1.73 2.04; W 0.00 1.73 2.04", "strain energy of the fixed cell, eV": 0.22}}}, "compared": {"W-rich": {"lowest of these sites": {"r²SCAN": "Si site", "PBEsol": "Si site", "RPBE": "Si site", "optB86b-vdW": "Si site"}, "each route's highest saddle over the guest on its lowest site, eV": {"as an interstitial": {"r²SCAN": 6.4, "PBEsol": 6.52, "RPBE": 6.12, "optB86b-vdW": 6.07}, "by W vacancies": {"r²SCAN": 10.15, "PBEsol": 9.98, "RPBE": 9.25, "optB86b-vdW": 9.36}, "by Si vacancies": {"PBEsol": 2.3, "RPBE": 1.97, "optB86b-vdW": 2.08}}, "lowest of these routes": {"r²SCAN": "by Si vacancies", "PBEsol": "by Si vacancies", "RPBE": "by Si vacancies", "optB86b-vdW": "by Si vacancies"}}, "Si-rich": {"lowest of these sites": {"r²SCAN": "W site", "PBEsol": "W site", "RPBE": "W site", "optB86b-vdW": "W site"}, "each route's highest saddle over the guest on its lowest site, eV": {"as an interstitial": {"r²SCAN": 6.78, "PBEsol": 7.24, "RPBE": 6.44, "optB86b-vdW": 6.44}, "by W vacancies": {"r²SCAN": 8.66, "PBEsol": 8.02, "RPBE": 7.75, "optB86b-vdW": 7.89}, "by Si vacancies": {"r²SCAN": 3.62, "PBEsol": 4.36, "RPBE": 3.2, "optB86b-vdW": 3.37}}, "lowest of these routes": {"r²SCAN": "by Si vacancies", "PBEsol": "by Si vacancies", "RPBE": "by Si vacancies", "optB86b-vdW": "by Si vacancies"}}}, "notes_on_the_results": {"doubts": ["In r²SCAN the guest and a vacancy on the Si sites still repel by 0.31 eV when 4.51 Å apart. If that comes from the cell's size, that site's solution, binding and activation energies are off by up to as much.", "The route as an interstitial has doubts, which its own record lists.", "The route by W vacancies has doubts, which its own record lists.", "The route by Si vacancies has doubts, which its own record lists."]}, "run_times": ["r²SCAN relaxation of the perfect supercell, in our DFT code (192 atoms): 130 s on 16 vCPUs (AMD EPYC).", "r²SCAN single points at the full cutoff, on the fine mesh with a search for lower electronic states, and on the coarse mesh, in our DFT code, 4 runs (192 to 193 atoms): 924 to 1,595 s each on 32 vCPUs (AMD EPYC, Intel Xeon).", "single points in PBEsol, RPBE, optB86b-vdW, in our DFT code, 4 runs (192 to 193 atoms): 561 to 5,928 s each on 8 vCPUs (AMD EPYC, Intel Xeon).", "relaxations of a reference crystal or molecule in each functional, in our DFT code, 8 runs (1 to 8 atoms): 9 to 91 s each on 8 vCPUs (AMD EPYC).", "a search for single sites' forms with the learned potential PET-OMat-S 1.0, which only proposes structures, 2 runs (192 atoms): 73 to 107 s each on 4 vCPUs (AMD EPYC).", "r²SCAN relaxations of one site, in our DFT code, 2 runs (192 atoms): 167 to 222 s each on 8 vCPUs (AMD EPYC).", "a search for forms and paths with the learned potential PET-OMat-S 1.0, which only proposes structures (193 atoms): 1,108 s on 8 vCPUs (AMD EPYC).", "a stretch of the search for the lowest path, which is many r²SCAN relaxations and elastic bands, in our DFT code, 7 runs (193 atoms): 1,251 to 3,427 s each on 16 vCPUs (AMD EPYC, AMD EPYC 9755, Intel Xeon).", "a search for forms and paths with the learned potential PET-MAD-S 1.6, which only proposes structures (193 atoms): 1,358 s on 8 vCPUs (AMD EPYC).", "r²SCAN single points at the full cutoff, on the fine mesh with a search for lower electronic states, and on the coarse mesh, in our DFT code, 3 runs (193 atoms): 59 to 73 s each on one H100."]}